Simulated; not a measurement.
{"formula": "Zr3FeB7", "space_group": "Cmcm", "property": "magnetic ground state among collinear orders", "method": {"name": "r²SCAN", "program": "dft", "known_error": "On metals of V to Ni other than oxides and halides in our tests, it told rightly whether a magnet has a net moment or is an antiferromagnet in 82 of 96, made strong magnets' net moments 14% too large on average, and gave moments to 13 of 22 that have no magnetic order. Its competing phases and elements may have used any of our builds. Put on one zero, their energies agreed within 0.13 meV per atom in nine of ten, but about one magnetic run in fifty ended in another state."}, "notes": ["The moments are spins alone, and a site's is that within a sphere whose radius is about 0.4 of its atom's shortest bond.", "r²SCAN puts the magnetic metals Cr, Fe and Co too low in energy beside many of their compounds, so one that has been made can seem unstable, most of all where that element is among its competing phases.", "Plain r²SCAN's moments in the antiferromagnetic metals that we tested were about right where the measured ones are large, but 1 to 2 μB too high where those are about 2 μB or less. Plain r²SCAN also gives moments, small or large, to many metals that have no magnetic order."], "caution": "Some of these results are doubtful; see the notes after them.", "structure": {"cell": {"a": 3.289, "b": 14.863, "c": 8.997}, "sites": [["Zr", "4c", 0, 0.2459, 0.25], ["Zr", "8f", 0, 0.1058, 0.5551], ["Fe", "4c", 0, 0.049, 0.25], ["B", "4c", 0, 0.4456, 0.25], ["B", "8f", 0, 0.2736, 0.5329], ["B", "8f", 0, 0.3688, 0.6519], ["B", "8f", 0, 0.4827, 0.5936]], "relaxed_in": "r²SCAN", "starting_structure": "a calculated one from the Alexandria database"}, "values": {"magnetic_order": "antiferromagnetic", "kind_of_order_is_decided_in_this_method": true, "net_moment_μB_per_formula_unit": 0.0, "site_moments_μB": {"Fe": [1.4, -1.4]}, "list_of_orders": [{"order": "the ground state's order (spins opposed in all of the Fe–Fe pairs at 3.28 Å, all at 4.73 Å and half at 7.61 Å)", "energy_meV_per_magnetic_atom": -11.0}, {"order": "spins opposed in none of the Fe–Fe pairs at 3.28 Å, none at 4.73 Å and all at 7.61 Å", "energy_meV_per_magnetic_atom": -2.0}, {"order": "parallel spins (1.1 μB on Fe)", "energy_meV_per_magnetic_atom": 0}, {"order": "spins opposed in half of the Fe–Fe pairs at 3.28 Å, none at 4.73 Å and 1/4 at 7.61 Å (0.9 μB on Fe)", "energy_meV_per_magnetic_atom": 29}]}, "ground_state": {"method": "r²SCAN", "program": "dft", "energy_above_hull_meV_per_atom": 74}, "notes_on_the_results": {"notes": ["By their coarse meshes of k-points, the list's energies can be several meV off.", "Spins are opposed in all of the Fe–Fe pairs at 3.29 Å and in all at 4.73 Å. The spins form alternating (112) layers, 2.6 Å apart.", "This is the lowest state found from 17 collinear starts. The list's distances and energies, per Fe, are from rougher runs with fewer k-points, on the structure relaxed from parallel spins. With the two compared states relaxed and with the full k-points, this state lies 10.4 meV per Fe below parallel spins. The list leaves out further states, from +31 up."]}}